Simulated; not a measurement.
{"formula": "TiGeO4", "space_group": "I-4m2", "property": "effective masses", "method": {"name": "r²SCAN without spin–orbit coupling or phonons, as the bare bands' conductivity masses, averaged over each edge's carriers at 300 K", "program": "The DFT code and BoltzTraP2 26.3.1", "known_error": "We have no test on bands as narrow as its holes', whose masses depend strongly on the functional, and whose real carriers often hop as small polarons, while in our tests the electrons' masses of 12 semiconductors were 8% off HSE06's."}, "notes": ["A carrier's mass is the harmonic mean over directions.", "The distance to the next band is the least at one k-point, among the states within 0.1 eV of the edge.", "Values are capped at 50 mₑ. A heavier mass is only rough, and the interpolation's noise can make it far too light.", "Coordinates of k are in the reciprocal axes of the conventional cell.", "The remaining notes are on the crystal's structure and ground state.", "The gap in r²SCAN is typically 20 to 30% too narrow, by our tests."], "structure": {"cell": {"a": 3.702, "c": 9.611}, "sites": [["Ti", "2a", 0, 0, 0], ["Ge", "2c", 0, 0.5, 0.25], ["O", "4e", 0, 0, 0.2089], ["O", "4f", 0, 0.5, 0.0539]], "relaxed_in": "r²SCAN", "starting_structure": "a calculated one from the Alexandria database"}, "values": {"electron_mass_mₑ": 1.2, "electron_masses_by_direction_mₑ": {"in the ab plane": 0.8, "along c": "over 50"}, "electron_density_of_states_mass_mₑ": 3.3, "effective_density_of_conduction_states_at_300_K_per_cm3": 1.5e+20, "conduction_bottom_at": "Γ", "distance_to_the_next_conduction_band_eV": 1.54, "hole_mass_mₑ": 3.0, "hole_masses_by_direction_mₑ": {"in the ab plane": 2.8, "along c": 3.6}, "hole_density_of_states_mass_mₑ": 3.8, "effective_density_of_valence_states_at_300_K_per_cm3": 1.8e+20, "valence_top_at": "zone-boundary point k = (0.5, 0.5, 0.5)", "distance_to_the_next_valence_band_eV": 0.29}, "ground_state": {"method": "r²SCAN", "program": "dft", "energy_above_hull_meV_per_atom": 57, "magnetic_order": "none"}, "notes_on_the_results": {"notes": ["Electrons, whose edge lies at Γ: 0.80 mₑ in the ab plane and 2000 along c, with a harmonic mean of 1.20. Their density-of-states mass, with all bands and valleys, is 3.32 mₑ. At the edge's own wavevector, the next band lies 1.87 eV higher. Among the states within 0.1 eV of the edge, that vertical distance falls to about 1.54 eV."]}, "run_times": {"this_property": ["r²SCAN single point with band energies, 5 runs (6 atoms, 147 k-points): from 7 s (bands at 89 k-points) to 14 s (bands at 320 k-points) on 4 vCPUs (AMD EPYC), summing to 56 s.", "BoltzTraP2, band interpolation and Boltzmann transport (6 atoms, 3 bands, 516 irreducible k-points): 9 s on 4 vCPUs (AMD EPYC).", "Together these used 4.3 vCPU-minutes."]}}